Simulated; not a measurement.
{"formula": "Y2CoPdO6", "space_group": "P2_1/c", "property": "infrared spectrum", "method": {"name": "r²SCAN+U (U = 2.3 eV on Co), from the harmonic vibrations at Γ and the Born charges, with those charges from Berry phases, and with the electronic permittivity in HSE06", "program": "dft", "known_error": "In our tests of r²SCAN on 200 measured infrared and Raman lines of 41 crystals, half of the frequencies were within 1.6% and nine in ten within 7%, soft ones worst, but no intensity was compared with a measurement; none of those tests was on a magnet."}, "notes": ["In our tests HSE06's electronic permittivity was 5% below the measured one in MnO, and 7 to 25% below PBEsol+U's in four oxides.", "By symmetry, the optical modes are 12Ag + 12Bg, seen in Raman spectra alone; and 17Au + 16Bu, seen in infrared spectra alone.", "Only a few kinds of bond are examined in naming a mode's motion, so it may also stretch others.", "The magnetic order has less symmetry than the atoms, and the modes are averaged over its domains, so any splitting that it causes is left out.", "The lines are at their harmonic, transverse frequencies. Stability away from Γ wasn't calculated. Intensities are areas, averaged over directions and for a mole of the formula as it's written. A relative one has the largest as 100, and is null where symmetry forbids the line. Brackets give the direction of the field that is absorbed. Only the main shares of the kinetic energy are given.", "The remaining notes are on the crystal's structure and ground state.", "In our tests on oxides, the gap in r²SCAN with a U missed measured ones by 0.5 eV on average, and was about as often too wide as too narrow.", "r²SCAN+U can choose the wrong magnetic order, or give one to a crystal that really has none."], "caution": "Some of these results are doubtful; see the notes after them.", "values": {"infrared_active_lines": 33, "strongest_line_cm-1": 549, "its_intensity_km_per_mol": 963, "total_intensity_km_per_mol": 6948, "highest_polar_longitudinal_frequency_cm-1": 655, "lines": [{"frequency_cm-1": 88, "symmetry": "Au (∥ b)", "relative_intensity": 0, "raman_active": false, "kinetic_energy": "Y 55%, O 23%, Pd 18%"}, {"frequency_cm-1": 131, "symmetry": "Bg", "relative_intensity": null, "raman_active": true, "kinetic_energy": "Y 92%"}, {"frequency_cm-1": 134, "symmetry": "Au (∥ b)", "relative_intensity": 1, "raman_active": false, "kinetic_energy": "Y 63%, Co 24%"}, {"frequency_cm-1": 141, "symmetry": "Ag", "relative_intensity": null, "raman_active": true, "kinetic_energy": "Y 91%"}, {"frequency_cm-1": 143, "symmetry": "Bg", "relative_intensity": null, "raman_active": true, "kinetic_energy": "Y 55%, O 45%"}, {"frequency_cm-1": 147, "symmetry": "Bu (⊥ b)", "relative_intensity": 13, "raman_active": false, "kinetic_energy": "Pd 43%, O 29%, Y 27%"}, {"frequency_cm-1": 154, "symmetry": "Ag", "relative_intensity": null, "raman_active": true, "kinetic_energy": "Y 87%"}, {"frequency_cm-1": 157, "symmetry": "Bu (⊥ b)", "relative_intensity": 0, "raman_active": false, "kinetic_energy": "Co 54%, Y 29%"}, {"frequency_cm-1": 162, "symmetry": "Au (∥ b)", "relative_intensity": 0, "raman_active": false, "kinetic_energy": "Y 33%, Co 27%, Pd 26%"}, {"frequency_cm-1": 174, "symmetry": "Ag", "relative_intensity": null, "raman_active": true, "kinetic_energy": "Y 80%, O 20%"}, {"frequency_cm-1": 175, "symmetry": "Bu (⊥ b)", "relative_intensity": 37, "raman_active": false, "kinetic_energy": "Y 53%, Pd 22%"}, {"frequency_cm-1": 182, "symmetry": "Bu (⊥ b)", "relative_intensity": 42, "raman_active": false, "kinetic_energy": "Y 54%, Pd 17%, O 15%"}, {"frequency_cm-1": 182, "symmetry": "Au (∥ b)", "relative_intensity": 2, "raman_active": false, "kinetic_energy": "Co 44%, Pd 39%"}, {"frequency_cm-1": 209, "symmetry": "Au (∥ b)", "relative_intensity": 21, "raman_active": false, "kinetic_energy": "Y 43%, Pd 32%"}, {"frequency_cm-1": 218, "symmetry": "Bg", "relative_intensity": null, "raman_active": true, "kinetic_energy": "Y 94%"}, {"frequency_cm-1": 230, "symmetry": "Au (∥ b)", "relative_intensity": 5, "raman_active": false, "kinetic_energy": "Co 42%, Pd 37%, O 21%"}, {"frequency_cm-1": 240, "symmetry": "Bu (⊥ b)", "relative_intensity": 21, "raman_active": false, "kinetic_energy": "Co 71%"}, {"frequency_cm-1": 246, "symmetry": "Bu (⊥ b)", "relative_intensity": 13, "raman_active": false, "kinetic_energy": "Co 57%, Pd 32%"}, {"frequency_cm-1": 250, "symmetry": "Au (∥ b)", "relative_intensity": 2, "raman_active": false, "kinetic_energy": "O 53%, Co 27%, Y 16%"}, {"frequency_cm-1": 261, "symmetry": "Bg", "relative_intensity": null, "raman_active": true, "kinetic_energy": "O 66%, Y 34%"}, {"frequency_cm-1": 263, "symmetry": "Au (∥ b)", "relative_intensity": 19, "raman_active": false, "kinetic_energy": "Co 62%, Pd 21%"}, {"frequency_cm-1": 267, "symmetry": "Ag", "relative_intensity": null, "raman_active": true, "kinetic_energy": "O 84%, Y 16%"}, {"frequency_cm-1": 277, "symmetry": "Ag", "relative_intensity": null, "raman_active": true, "kinetic_energy": "O 83%, Y 17%"}, {"frequency_cm-1": 280, "symmetry": "Au (∥ b)", "relative_intensity": 0, "raman_active": false, "kinetic_energy": "O 30%, Y 29%, Pd 21%"}, {"frequency_cm-1": 287, "symmetry": "Bu (⊥ b)", "relative_intensity": 14, "raman_active": false, "kinetic_energy": "O 39%, Co 36%, Y 18%"}, {"frequency_cm-1": 308, "symmetry": "Bu (⊥ b)", "relative_intensity": 8, "raman_active": false, "kinetic_energy": "O 73%, Pd 19%"}, {"frequency_cm-1": 310, "symmetry": "Bg", "relative_intensity": null, "raman_active": true, "kinetic_energy": "O 94%"}, {"frequency_cm-1": 318, "symmetry": "Bu (⊥ b)", "relative_intensity": 2, "raman_active": false, "kinetic_energy": "O 37%, Pd 31%, Y 19%"}, {"frequency_cm-1": 324, "symmetry": "Au (∥ b)", "relative_intensity": 9, "raman_active": false, "kinetic_energy": "O 88%"}, {"frequency_cm-1": 326, "symmetry": "Ag", "relative_intensity": null, "raman_active": true, "kinetic_energy": "O 98%"}, {"frequency_cm-1": 327, "symmetry": "Bg", "relative_intensity": null, "raman_active": true, "kinetic_energy": "O 95%"}, {"frequency_cm-1": 395, "symmetry": "Au (∥ b)", "relative_intensity": 48, "raman_active": false, "kinetic_energy": "O 80%"}, {"frequency_cm-1": 397, "symmetry": "Ag", "relative_intensity": null, "raman_active": true, "kinetic_energy": "O 99%"}, {"frequency_cm-1": 406, "symmetry": "Bg", "relative_intensity": null, "raman_active": true, "kinetic_energy": "O 92%"}, {"frequency_cm-1": 407, "symmetry": "Bu (⊥ b)", "relative_intensity": 3, "raman_active": false, "kinetic_energy": "O 89%"}, {"frequency_cm-1": 432, "symmetry": "Au (∥ b)", "relative_intensity": 7, "raman_active": false, "kinetic_energy": "O 88%"}, {"frequency_cm-1": 435, "symmetry": "Ag", "relative_intensity": null, "raman_active": true, "kinetic_energy": "O 97%"}, {"frequency_cm-1": 449, "symmetry": "Ag", "relative_intensity": null, "raman_active": true, "kinetic_energy": "O 98%"}, {"frequency_cm-1": 452, "symmetry": "Bg", "relative_intensity": null, "raman_active": true, "kinetic_energy": "O 96%"}, {"frequency_cm-1": 454, "symmetry": "Bu (⊥ b)", "relative_intensity": 43, "raman_active": false, "kinetic_energy": "O 90%"}, {"frequency_cm-1": 477, "symmetry": "Bu (⊥ b)", "relative_intensity": 93, "raman_active": false, "kinetic_energy": "O 83%"}, {"frequency_cm-1": 477, "symmetry": "Au (∥ b)", "relative_intensity": 16, "raman_active": false, "kinetic_energy": "O 95%"}, {"frequency_cm-1": 497, "symmetry": "Au (∥ b)", "relative_intensity": 26, "raman_active": false, "kinetic_energy": "O 91%", "motion": "stretches Co–O"}, {"frequency_cm-1": 501, "symmetry": "Bg", "relative_intensity": null, "raman_active": true, "kinetic_energy": "O 99%"}, {"frequency_cm-1": 522, "symmetry": "Bu (⊥ b)", "relative_intensity": 0, "raman_active": false, "kinetic_energy": "O 98%"}, {"frequency_cm-1": 523, "symmetry": "Ag", "relative_intensity": null, "raman_active": true, "kinetic_energy": "O 100%", "motion": "stretches Pd–O"}, {"frequency_cm-1": 539, "symmetry": "Ag", "relative_intensity": null, "raman_active": true, "kinetic_energy": "O 99%", "motion": "stretches Pd–O"}, {"frequency_cm-1": 539, "symmetry": "Bg", "relative_intensity": null, "raman_active": true, "kinetic_energy": "O 100%", "motion": "stretches Pd–O"}, {"frequency_cm-1": 542, "symmetry": "Bu (⊥ b)", "relative_intensity": 2, "raman_active": false, "kinetic_energy": "O 86%", "motion": "stretches Pd–O"}, {"frequency_cm-1": 549, "symmetry": "Au (∥ b)", "relative_intensity": 100, "raman_active": false, "kinetic_energy": "O 87%", "motion": "stretches Pd–O"}, {"frequency_cm-1": 557, "symmetry": "Bg", "relative_intensity": null, "raman_active": true, "kinetic_energy": "O 99%", "motion": "stretches Pd–O"}, {"frequency_cm-1": 565, "symmetry": "Ag", "relative_intensity": null, "raman_active": true, "kinetic_energy": "O 100%", "motion": "stretches Pd–O and Co–O"}, {"frequency_cm-1": 566, "symmetry": "Bu (⊥ b)", "relative_intensity": 90, "raman_active": false, "kinetic_energy": "O 88%", "motion": "stretches Pd–O"}, {"frequency_cm-1": 568, "symmetry": "Au (∥ b)", "relative_intensity": 0, "raman_active": false, "kinetic_energy": "O 85%", "motion": "stretches Pd–O"}, {"frequency_cm-1": 570, "symmetry": "Bg", "relative_intensity": null, "raman_active": true, "kinetic_energy": "O 99%", "motion": "stretches Pd–O and Co–O"}, {"frequency_cm-1": 577, "symmetry": "Bu (⊥ b)", "relative_intensity": 70, "raman_active": false, "kinetic_energy": "O 87%", "motion": "stretches Pd–O and Co–O"}, {"frequency_cm-1": 591, "symmetry": "Au (∥ b)", "relative_intensity": 12, "raman_active": false, "kinetic_energy": "O 84%", "motion": "stretches Pd–O"}]}, "structure": {"cell": {"a": 5.271, "b": 5.704, "c": 9.243, "beta": 124.73}, "sites": [["Y", "4e", 0.2263, 0.0761, 0.7499], ["Co", "2a", 0, 0, 0], ["Pd", "2d", 0.5, 0, 0.5], ["O", "4e", 0.1296, 0.1893, 0.4418], ["O", "4e", 0.2563, 0.6976, 0.4392], ["O", "4e", 0.3711, 0.0459, 0.251]], "relaxed_in": "r²SCAN+U (U = 2.3 eV on Co)", "starting_structure": "a calculated one from the Alexandria database"}, "ground_state": {"method": "r²SCAN+U", "program": "dft", "energy_above_hull_meV_per_atom": 21, "magnetic_order": "antiferromagnetic"}, "notes_on_the_results": {"notes": ["The second strongest line, at 477 cm⁻¹, is 93% as strong as the strongest, so a small error could make them change places.", "The Born charges, as means over directions and each element's atoms, are 3.92 for Y, 2.21 for Co, 2.69 for Pd and −2.13 for O. A line's dipole needn't follow from the mean Born charges, since their principal values run from 1.88 to 2.73 for Co and from −3.30 to −1.31 for O."]}, "run_times": {"this_property": ["r²SCAN+U finite-difference Γ-point phonons with their ground state (40 atoms, 36 k-points, spin-polarised): 84 min on 16 vCPUs (AMD EPYC).", "r²SCAN+U single point with Berry-phase polarisation, 61 runs (40 atoms, 60 k-points, spin-polarised): 55 s to 2.8 min each on 16 vCPUs, summing to 1.7 h.", "HSE06 single point (40 atoms, 12 k-points, spin-polarised): 22 min on 16 vCPUs (AMD EPYC).", "HSE06 DFPT permittivity and Born charges with their ground state (40 atoms, 12 k-points, further k-points of its own for the field's response, spin-polarised): 16 min on 32 vCPUs (AMD EPYC).", "Together these used 64 vCPU-hours."]}}